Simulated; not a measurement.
{"material": "amorphous Ge₄₁Sn₁₃Se₂₇Te₁₉", "family": "selector and phase-change alloys", "design": {"base": "Ge", "second": "Te", "second_percent": 19, "third": "Sn", "third_percent": 13, "fourth": "Se", "fourth_percent": 27}, "nominal_atomic_percent": {"Ge": 41.0, "Se": 27.0, "Sn": 13.0, "Te": 19.0}, "method": "One cell of this glass, which learned potentials quenched from the melt and DFT then relaxed. One cell's values scatter about the glass's. The melts were cooled under a load, which was chosen to bring six trial glasses near their measured densities. So fast a quench leaves more disorder than a real glass has, and the composition may really crystallise or unmix. VASP then calculated the cells in r²SCAN+rVV10 at one k-point, without spin. A cell counts as relaxed if no force is over 0.15 eV/Å. A learned potential proposes how the ions follow a strain or a field, and directions in which it slides are pinned. That can leave one cell's modulus a fifth too high. The moduli are Voigt's averages, an upper bound. Neighbours are counted within 0.4 Å of the sum of their covalent radii but not across four-membered rings, and their means are over the atoms. The mean bond length averages each kind of bond's median. The formation energy is from the elements' crystals and molecules, whose runs had their own cutoff and k-meshes, with no correction. The electrons' responses are plain r²SCAN's. The spectrum is of independent electrons on a finer mesh, with the empty bands raised by HSE06's shift. Tauc's line is fitted where α is 100,000 to 400,000 per cm. The index is at 1550 nm, from that spectrum alone. The index leaves out the defects' absorption, below the Tauc gap or under 0.25 eV in r²SCAN. A nearly gapless cell's index can be a fifth from the others'.", "check_against_measurements": {"summary": "Against measurements on chalcogenide films and glasses, this method's mean error, and its root-mean-square error in a change, were: density 3% low and 4% (32 cases, and 1 with no value); Young's modulus 14% low and 20% (32 cases); index 7% high and 11% (18 cases); dielectric constant κ 4% high and 24% (8 cases, and 2 with no value); Tauc gap 22% low and 29% (27 cases). Over amorphous materials of all sorts, they were 1% high and 2% for 50 bond lengths, and 1% high and 13% for 53 coordination numbers. Between like materials the Tauc gap did no better than predicting no change. There were too few cases to judge dielectric constant κ. No formation energy or thermal conductivity was compared.", "properties": {"density": {"bar": "met", "least_change_taken_as_resolved": "10%"}, "Young's modulus": {"bar": "missed, with an error in a change of 20%, against a bar of 13% and 44% for predicting no change", "least_change_taken_as_resolved": "22%"}, "refractive index": {"bar": "missed, with an error in a change of 11%, against a bar of 3.5% and 22% for predicting no change", "least_change_taken_as_resolved": "13%"}, "mean bond length": {"bar": "missed, with an error in a change of 2.7% among films, against a bar of 2% and 22% for predicting no change", "least_change_taken_as_resolved": "4%"}, "mean coordination number": {"bar": "missed, with an error in a change of 13% (15% among films), against a bar of 10% and 69% for predicting no change", "least_change_taken_as_resolved": "17%"}}, "failed": {"Tauc gap, between like materials": "an error in a change of 29%, against a bar of 9% and 24% for predicting no change"}}, "atoms_in_the_cell": {"Ge": 41, "Se": 27, "Sn": 13, "Te": 19}, "density_g_per_cm3": 5.455, "youngs_modulus_gpa": 34.894, "mean_coordination": 3.04, "mean_bond_length_angstrom": 2.665, "formation_energy_ev_per_atom": -0.078, "refractive_index": 4.767, "tauc_gap_ev": 0.431, "bulk_modulus_gpa": 28.992, "shear_modulus_gpa": 13.427, "hse06_gap_between_levels_at_gamma_ev": 0.516, "failures": ["It gave no response to a field. Its gap in r²SCAN is under 0.25 eV, which is too narrow for a finite field."], "structure_from_the_learned_potential": {"cubic_cell_side_angstrom": 14.068, "positions_angstrom": {"Ge": [[5.496, 9.676, 11.774], [7.46, 9.54, 10.22], [12.792, 4.851, 6.368], [5.912, 12.829, 9.174], [8.177, 6.473, 13.571], [13.227, 6.815, 8.085], [4.006, 9.245, 1.965], [9.812, 12.462, 9.164], [7.782, 11.997, 10.538], [7.29, 12.647, 12.868], [3.018, 9.716, 5.606], [4.82, 0.005, 5.844], [4.244, 4.77, 8.941], [5.123, 5.081, 11.324], [1.23, 7.013, 9.384], [10.596, 1.09, 11.841], [11.589, 7.323, 9.862], [9.836, 7.896, 6.402], [14.06, 5.718, 2.503], [7.952, 10.584, 4.631], [0.128, 10.016, 1.343], [4.918, 1.561, 2.037], [6.319, 3.292, 0.717], [6.264, 7.303, 1.086], [8.076, 5.055, 3.929], [12.749, 2.127, 11.255], [13.1, 13.719, 13.929], [3.853, 13.135, 10.622], [12.435, 12.824, 8.828], [12.913, 3.967, 9.518], [10.327, 12.136, 3.357], [5.653, 12.23, 4.241], [3.24, 10.669, 7.983], [10.815, 12.341, 5.807], [11.154, 9.976, 6.654], [12.617, 5.587, 13.289], [2.799, 5.503, 4.893], [6.241, 0.811, 7.741], [13.399, 9.139, 7.133], [13.867, 11.005, 3.631], [0.71, 9.159, 5.059]], "Se": [[1.366, 3.674, 6.4], [0.534, 6.74, 4.78], [3.465, 10.8, 11.383], [5.689, 10.914, 7.744], [2.704, 0.866, 1.161], [5.242, 14.029, 12.572], [10.937, 12.9, 12.724], [4.272, 3.85, 13.299], [0.822, 8.362, 11.358], [11.478, 3.249, 7.706], [12.693, 13.664, 6.606], [7.529, 8.406, 5.989], [6.105, 13.488, 2.134], [10.662, 6.058, 5.149], [9.435, 1.236, 9.774], [6.348, 10.635, 13.882], [1.744, 8.204, 1.375], [11.342, 5.206, 11.126], [8.847, 12.985, 6.987], [5.861, 5.149, 2.323], [2.214, 4.466, 2.631], [13.943, 10.809, 8.891], [10.193, 10.059, 8.917], [9.625, 6.643, 8.48], [8.97, 2.043, 13.333], [2.572, 13.504, 6.446], [11.617, 10.023, 3.728]], "Sn": [[2.57, 1.778, 12.654], [6.903, 7.288, 8.559], [11.369, 7.302, 2.67], [9.468, 10.299, 0.513], [12.345, 9.745, 11.08], [3.815, 12.397, 0.39], [1.605, 1.439, 7.992], [8.52, 2.456, 6.754], [1.335, 2.217, 4.058], [10.885, 2.179, 1.963], [7.257, 2.052, 11.179], [9.047, 13.599, 0.681], [1.57, 6.461, 13.13]], "Te": [[9.149, 8.55, 12.206], [14.042, 13.995, 10.67], [1.922, 4.667, 10.373], [10.24, 5.247, 0.722], [12.131, 8.902, 0.125], [8.449, 2.307, 3.674], [4.282, 2.041, 9.16], [4.507, 7.31, 12.663], [12.465, 13.693, 2.602], [8.511, 8.515, 2.596], [3.159, 11.508, 3.508], [12.665, 3.658, 3.738], [4.511, 2.277, 4.497], [13.726, 3.008, 13.537], [6.824, 4.794, 6.362], [3.398, 7.844, 8.184], [4.461, 7.954, 4.291], [0.731, 11.66, 13.498], [7.756, 5.107, 11.286]]}}, "structure_relaxed_by_dft": {"cubic_cell_side_angstrom": 14.033, "positions_angstrom": {"Ge": [[5.624, 9.589, 11.797], [7.551, 9.491, 10.126], [12.746, 4.703, 6.181], [5.898, 12.695, 9.227], [8.035, 6.124, 13.306], [13.262, 6.911, 7.882], [4.322, 9.01, 2.091], [9.782, 12.561, 9.167], [7.788, 11.955, 10.609], [7.192, 12.726, 12.896], [3.152, 9.638, 5.658], [4.91, 0.006, 5.923], [3.735, 4.481, 8.754], [4.894, 4.885, 11.082], [1.185, 7.139, 9.396], [10.556, 1.28, 11.992], [11.767, 7.463, 9.777], [9.888, 7.866, 6.382], [0.141, 5.906, 2.429], [8.196, 10.553, 4.638], [0.228, 9.962, 1.332], [4.861, 1.531, 2.049], [6.133, 3.356, 0.657], [6.275, 7.196, 0.945], [7.985, 5.278, 4.23], [12.679, 2.345, 11.328], [13.111, 13.815, 14.007], [3.706, 12.776, 10.448], [12.339, 12.922, 8.786], [12.802, 4.003, 9.381], [10.384, 12.173, 3.192], [5.931, 12.262, 4.312], [3.401, 10.517, 8.037], [10.675, 12.361, 5.727], [11.167, 10.008, 6.5], [12.728, 5.723, 13.376], [2.813, 5.472, 4.998], [6.03, 0.901, 8.056], [13.428, 9.287, 7.119], [0.014, 11.084, 3.581], [0.807, 9.215, 5.072]], "Se": [[1.193, 3.427, 6.497], [0.571, 6.792, 4.792], [3.468, 10.586, 11.603], [5.821, 10.848, 7.672], [2.656, 0.758, 1.27], [4.937, 13.903, 12.462], [10.91, 13.045, 12.877], [4.077, 3.793, 13.229], [0.728, 8.404, 11.383], [11.349, 3.045, 7.439], [12.717, 13.581, 6.492], [7.599, 8.436, 5.976], [6.206, 13.539, 2.183], [10.464, 5.982, 5.037], [9.607, 1.26, 9.794], [6.387, 10.65, 13.932], [2.0, 8.238, 1.313], [11.525, 5.423, 11.133], [8.794, 13.158, 7.001], [5.715, 5.209, 2.236], [2.279, 4.519, 2.692], [13.826, 10.93, 8.948], [10.096, 10.139, 8.774], [9.753, 6.667, 8.493], [8.661, 2.108, 13.266], [2.688, 13.225, 6.282], [11.756, 10.113, 3.697]], "Sn": [[2.473, 1.667, 12.726], [6.927, 7.114, 8.541], [11.297, 7.337, 2.606], [9.382, 10.305, 0.358], [12.058, 9.926, 10.948], [3.59, 12.159, 0.194], [1.244, 0.992, 7.704], [8.678, 2.476, 6.85], [1.391, 2.195, 4.012], [10.733, 2.265, 1.957], [7.172, 1.75, 10.855], [8.927, 13.795, 0.784], [1.641, 6.516, 13.068]], "Te": [[9.086, 8.357, 12.157], [13.883, 0.092, 10.677], [1.585, 4.698, 10.429], [10.238, 5.276, 0.628], [12.158, 8.856, 0.105], [8.492, 2.539, 3.823], [3.709, 1.776, 9.247], [4.623, 7.138, 12.57], [12.52, 13.803, 2.718], [8.493, 8.592, 2.525], [3.523, 11.298, 3.517], [12.736, 3.713, 3.488], [4.527, 2.263, 4.563], [13.756, 3.048, 13.627], [6.732, 4.768, 6.651], [3.611, 7.701, 8.473], [4.49, 7.688, 4.448], [0.637, 11.644, 13.391], [7.567, 4.818, 10.861]]}}, "run_times": ["melt and quench on a learned NEP in LAMMPS, and an anneal on PET-MAD-S 1.6, 6 runs (100 atoms): 995 to 1,108 s each on 4 vCPUs (AMD EPYC).", "r²SCAN+rVV10 relaxation in VASP, 6 runs (100 atoms): 713 to 1,773 s each on 16 vCPUs (AMD EPYC).", "r²SCAN response to a field in VASP, 3 runs (100 atoms): 1,937 to 5,387 s each on 16 vCPUs (AMD EPYC, Intel Xeon).", "r²SCAN+rVV10 elastic constants in VASP, 6 runs (100 atoms): 838 to 1,175 s each on 16 vCPUs (AMD EPYC, Intel Xeon).", "HSE06 levels in VASP, 4 runs (100 atoms): 145 to 200 s each on 16 vCPUs (AMD EPYC, Intel Xeon).", "r²SCAN optical spectrum in VASP, 4 runs (100 atoms): 420 to 727 s each on 16 vCPUs (AMD EPYC).", "r²SCAN+rVV10 force constants in VASP, 2 runs (100 atoms): 492 to 801 s each on 16 vCPUs (AMD EPYC).", "r²SCAN response to a field in VASP, with no result: 107 s on 16 vCPUs (AMD EPYC)."]}